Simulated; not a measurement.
{"formula": "Tl2ZnSnCl6", "space_group": "P1", "property": "spin–orbit splittings at the band edges", "method": {"name": "r²SCAN with spin–orbit coupling", "program": "dft", "known_error": "In our tests on 11 semiconductors with no atom heavier than tellurium, r²SCAN's split-off energies were typically 5% under the measured ones (in Carrier and Wei, arXiv:cond-mat/0403409), while its gaps are usually too narrow, and its spin splittings have had only one test against measurement (Sakano et al., arXiv:1205.3005)."}, "notes": ["The bands, and so the gap, were made self-consistent with spin–orbit coupling, with no atom moved.", "Coordinates of k are in the reciprocal axes of the conventional cell.", "The remaining notes are on the crystal's structure and ground state.", "Without spin–orbit coupling, the gap in r²SCAN+rVV10 of a halide of Tl or Pb is typically about 10% too narrow.", "With spin–orbit coupling a gap in r²SCAN+rVV10 is usually too narrow, so it needn't be nearer the real one than the gap without."], "caution": "The crystal's structure or ground state is in some doubt; see the notes after the results.", "structure": {"cell": {"a": 5.76, "b": 8.489, "c": 6.902, "alpha": 111.08, "beta": 90.77, "gamma": 112.92}, "sites": [["Tl", "1a", 0, 0, 0], ["Tl", "1a", 0.2359, 0.5877, 0.6948], ["Zn", "1a", 0.5143, 0.6236, 0.2337], ["Sn", "1a", 0.599, 0.21, 0.574], ["Cl", "1a", 0.1134, 0.4135, 0.1962], ["Cl", "1a", 0.1351, 0.1533, 0.5393], ["Cl", "1a", 0.4599, 0.88, 0.2268], ["Cl", "1a", 0.5252, 0.0388, 0.8119], ["Cl", "1a", 0.6966, 0.5506, -0.0532], ["Cl", "1a", 0.7518, 0.6727, 0.5249]], "relaxed_in": "r²SCAN+rVV10", "starting_structure": "a calculated one from the Alexandria database"}, "values": {"r²SCAN_gap_without_the_coupling_eV": 3.37, "r²SCAN_gap_with_the_coupling_eV": 3.18, "valence_top_at": "near k = (−0.49, 0.46, 0.02)", "conduction_bottom_at": "near k = (0.44, −0.69, 0.17)", "valence_spin_splitting_meV": 4, "valence_spin_splitting_coefficient_α_eV_Å": 0.14, "conduction_spin_splitting_meV": 160}, "ground_state": {"method": "r²SCAN+rVV10", "program": "dft", "energy_above_hull_meV_per_atom": 31, "magnetic_order": "none"}, "notes_on_the_results": {"notes": ["Without the coupling, neither edge is a threefold level that lies clear of the other bands, so no split-off energy is given.", "Spins at the valence edge: the band's two branches lie 3.8 meV apart. The edge lies 0.029 Å⁻¹ from the zone-boundary point k = (0.5, −0.5, 0), where time reversal makes them meet, and under 1 meV higher than the band there. Near that point they part by 2αk, with a linear coefficient α of 0.14 eV Å roughly along [3 −1 0], 0.06 roughly along [1 1 1], and next to nothing at right angles to both. The edge's offset is partly in a direction with less splitting, and parts the levels only as 0.014 Å⁻¹ would at the largest α. The spins mix Rashba's pattern with Dresselhaus's. Their component along any one axis makes up at most 83% of their squared length, with each direction of k weighted by its splitting squared. Rashba's pattern makes up 74% of the spins' squared length, with the same weights.", "Spins at the conduction edge: the band's two branches lie 163 meV apart, with their spins roughly along [3 −2 −3]. The edge is a valley away from the k-points at which time reversal makes them meet, so it has no linear coefficient. Of such points the band comes nearest to the edge at the zone-boundary point k = (0.5, −0.5, 0), 112 meV higher, near which its branches part by 2αk, with α of 0.66 eV Å roughly along [3 3 −1], 0.40 roughly along [3 −1 −1], and next to nothing at right angles to both.", "The remaining notes are on the crystal's structure and ground state.", "The crystal's relaxation moved far from the starting structure."]}, "run_times": {"this_property": ["r²SCAN single point (10 atoms, 36 k-points): 10 s on 4 vCPUs (AMD EPYC).", "r²SCAN single point (10 atoms, 175 k-points): 10 s on 16 vCPUs (Intel Xeon).", "r²SCAN single point with band energies (10 atoms, 36 k-points, bands at 140 k-points): 19 s on 16 vCPUs (Intel Xeon).", "r²SCAN single point with band energies, 2 runs (10 atoms, 36 k-points): 10 s (bands at 15 k-points) and 14 s (bands at 47 k-points) on 4 vCPUs (AMD EPYC).", "r²SCAN+SOC single point with band energies (10 atoms, 36 k-points, with a search for the band edges over many further k-points): 65 s on 16 vCPUs (Intel Xeon).", "Together these used 27 vCPU-minutes."]}}